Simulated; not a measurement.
{"property": "binding energies and charge levels of a defect pair", "host": "bixbyite In₂O₃", "formula": "In2O3", "space_group": "Ia-3", "defect": "Ga on a site of In next to Si on a site of In", "symbol": "Ga_In–Si_In", "method": "The defects' values and the gaps are calculated by DFT, and not measured. The main ones are the hybrid HSE06's, with PBE0's and r²SCAN's beside them where those were obtained. The program is the DFT code, a plane-wave PAW code, at 420 eV, with one mean-value k-point in each supercell. In every functional the cell is held at r²SCAN's lattice, and the host's sites and the distances between them are r²SCAN's. At each charge r²SCAN relaxed many starts in the small cell (sites, bonds made or broken, spins and random moves), and the best of those in the main cell. HSE06 then relaxed the best few at the charges that might be stable, with further starts where a carrier might settle on one atom. PBE0, whose gap is wider, relaxed HSE06's lowest states again. Charged cells have Kumagai and Oba's correction (Phys. Rev. B 89, 195205), by our own code, with the static permittivity. Band edges are the perfect crystal's in the same functional, a hybrid's from a coarse mesh plus r²SCAN's change to a fine one, and they aren't shifted to the measured gap. As a check of the size, r²SCAN's lowest structures were relaxed again in the large cell. There is no spin–orbit coupling, dispersion term or vibrational energy. Each run's spin is collinear and fixed. Open shells with no net spin were tried only on dangling bonds in a covalent crystal, or where some moments had turned over by themselves. Holes on separate anions were mostly tried only with parallel spins, so their net spin is undecided.", "known_error": "Against 60 measured levels of pairs, most of them in Si and none a deep one in an oxide, this method's HSE06 missed by 0.09 eV on average and by at most 0.42, so close levels or spins may be in the wrong order, and 14 of the 60 came out metastable or at or beyond a band's edge. Against 18 measured binding energies HSE06 missed by 0.21 eV on average and by at most 0.74, nearly always binding too strongly. Other functionals' values weren't checked against measurements. Levels in wide-gap oxides and nitrides are probably less sure, since they move with the share of exact exchange. The large cell moved about 95% of r²SCAN's levels and bindings by 0.09 eV or less, though it tends to move a layered host's further. Searching 61 defects again, with three times the random moves, found a lower state in HSE06 for 5 of them, by 0.2 to 0.5 eV, and at 7 of 183 stable charges.", "definitions": "The two parts are nearest neighbours of their kinds of site, and an interstitial lies beside its partner or on an atom beside it. A binding energy is the separate parts' energy less the pair's, so it's positive where they attract. At a fixed charge the parts share it in the cheapest way that their counted states allow, which may leave a hole (h⁺) or an electron (e⁻) to the crystal. At a given Fermi level each has its own stable charge, and electrons come and go at that level. A neutral defect is the lowest of its neutral state and its charged ones with their carriers given to the crystal, at the band's edge or self-trapped. Each charge has the lowest sites, shape and spin that were found for it, so a level may join states on unlike sites. Levels are thermodynamic. Stable charges, structures and unlabelled values are HSE06's. A level at or just beyond an edge is of a localised state, and may lie inside the real gap, above all where HSE06's is too narrow. Another functional's values are for the same charges, from its own valence band, and may lie outside its own gap. They're left out where no such state was obtained in it, or its lowest isn't counted. A state isn't counted if a carrier has over 30% of its weight spread on the far half of the atoms, so shallow, hydrogen-like levels are missing, and such a donor or acceptor shows as charged across the gap. Nor is one in which the host breaks down at an extreme charge, by joining its anions with more holes than the parts bring or by further atoms leaving their sites, though most that have a milder charge's shape do count, as do most pairs with v_O at +2. Such states weren't searched in full. A state's energy is its cell's less the perfect cell's, with its electrons exchanged at the valence band's top and no reservoir for its atoms. Its nearest atoms are in Å from its middle. An atom's moment is the spin in its share of the cell, which can be a neighbour's dangling bond's. A small v is a vacancy.", "notes_with_values_in_HSE06_unless_they_name_another_method": ["Some of these results are doubtful; see the notes after them."], "band_gap_eV": {"HSE06": 2.6, "PBE0": 3.3, "r2SCAN": 1.66}, "binding_energies": {"at_fixed_charge": [{"reaction": "Ga_In(+1) + Si_In(+1) → Ga_In–Si_In(+2)", "binding_eV": {"HSE06": 0.57, "PBE0": 0.59}}, {"reaction": "Ga_In(0) + Si_In(+1) → Ga_In–Si_In(+1)", "binding_eV": {"HSE06": 0.16, "PBE0": 0.17, "r2SCAN": 0.07, "r2SCAN_in_the_large_cell": 0.08}}], "by_fermi_level_in_HSE06": [{"fermi_level": "the host's own trapped hole's", "reaction": "Ga_In(+1) + Si_In(+1) → Ga_In–Si_In(+2)", "doubt": "Undecided, since in HSE06 it would move by +1.0 eV with the rearranged states that aren't counted.", "binding_eV": {"HSE06": 0.57}}, {"fermi_level": "mid-gap", "reaction": "Ga_In(0) + Si_In(+1) → Ga_In–Si_In(+1)", "binding_eV": {"HSE06": 0.16}}, {"fermi_level": "the conduction band's bottom", "reaction": "Ga_In(0) + Si_In(+1) → Ga_In–Si_In(+1)", "binding_eV": {"HSE06": 0.16}}], "between_neutral_defects_in_HSE06": {"binding_eV": {"HSE06": 0.16}, "with_their_carriers_in_the_crystal": ["Ga_In–Si_In(+1)", "Si_In(+1)"]}, "further_apart_in_r2SCAN": {"charge": 1, "about": "Some pairings beyond nearest neighbours, on the nearest pair's kinds of site, each relaxed once at its spin, with no search. A negative energy means that it's bound more strongly.", "pairings": [{"sites_apart_Å": 5.08, "energy_above_the_nearest_pair_eV": {"r2SCAN": 0.29}}, {"sites_apart_Å": 5.08, "energy_above_the_nearest_pair_eV": {"r2SCAN": 0.36}}, {"sites_apart_Å": 5.13, "energy_above_the_nearest_pair_eV": {"r2SCAN": 0.24}}, {"sites_apart_Å": 5.13, "energy_above_the_nearest_pair_eV": {"r2SCAN": 0.31}}]}}, "stable_charges_in_HSE06": [2, 1], "charge_transition_levels": [{"transition": "(+2/+1)", "above_valence_band_eV": {"HSE06": 0.65, "PBE0": 1.03, "r2SCAN": 0.01, "r2SCAN_in_the_large_cell": 0.0}, "below_conduction_band_in_HSE06_eV": 1.95}], "parts_alone": {"Ga_In": {"stable_charges_in_HSE06": [1, 0], "charge_transition_levels": [{"transition": "(+1/0)", "above_valence_band_eV": {"HSE06": 0.24, "PBE0": 0.62}, "below_conduction_band_in_HSE06_eV": 2.36}]}, "Si_In": {"stable_charges_in_HSE06": [1], "charge_transition_levels": []}}, "states": [{"method": "HSE06", "charge": 2, "stable_for_fermi_levels_eV": [0.0, 0.65], "net_spin_μB": 1, "structure": "One Ga lies on a 6-fold site of In, with 5 O at 1.90 to 2.02 Å. One Si lies 0.38 Å from a 6-fold site of In, with 4 O at 1.66 to 1.68 Å. Those two atoms are 3.91 Å apart. Its largest moments, in μB, are 0.67 on O and 0.32 on O.", "energy_eV": {"HSE06": 6778.162}, "of_which_Kumagai_Oba_correction_eV": 0.245, "nearest_atoms": ["Ga -0.19 -1.37 1.38", "Si 0.19 1.37 -1.38", "O -0.81 0.57 -0.33", "O -0.78 2.40 -2.24", "O 1.30 0.51 -2.32", "O 1.15 2.40 -0.46", "O 1.25 -2.17 2.33", "O 1.18 -0.36 0.41", "O -0.95 0.05 2.53", "O -0.92 -2.36 -0.18", "O -1.42 -2.60 2.42", "O -1.25 -0.32 -2.92"], "next_state_found": {"method": "HSE06", "higher_by_eV": {"HSE06": 0.05}, "net_spin_μB": 1, "structure": "One Ga lies 0.32 Å from a 6-fold site of In, with 5 O at 1.90 to 2.04 Å. One Si lies 0.42 Å from a 6-fold site of In, with 4 O at 1.65 to 1.67 Å. Those two atoms are 3.95 Å apart. Its largest moments, in μB, are 0.60 on O and 0.38 on O."}}, {"method": "HSE06", "charge": 1, "stable_for_fermi_levels_eV": [0.65, 2.6], "net_spin_μB": 0, "structure": "One Si lies 0.34 Å from a 6-fold site of In, with 4 O at 1.66 to 1.69 Å. One Ga lies on a 6-fold site of In, with 5 O at 1.91 to 2.19 Å. Those two atoms are 3.53 Å apart.", "energy_eV": {"HSE06": 6778.812}, "of_which_Kumagai_Oba_correction_eV": -0.018, "nearest_atoms": ["Si -0.04 -1.16 -1.32", "Ga 0.04 1.16 1.32", "O -1.16 -0.33 -0.42", "O 0.78 -0.15 -2.40", "O 0.78 -2.16 -0.23", "O -1.06 -2.08 -2.32", "O 1.43 0.56 0.17", "O 1.02 2.55 2.21", "O -1.09 2.43 0.31", "O -1.45 0.36 2.40", "O 1.15 -0.16 2.67", "O 1.67 -2.81 -2.75"], "next_state_found": {"method": "HSE06", "higher_by_eV": {"HSE06": 0.04}, "net_spin_μB": 0, "structure": "One Ga lies on a 6-fold site of In, with 5 O at 1.90 to 2.17 Å. One Si lies 0.33 Å from a 6-fold site of In, with 4 O at 1.67 to 1.69 Å. Those two atoms are 3.73 Å apart."}}], "search": {"charges_tried": [-1, 0, 1, 2, 3], "r2SCAN_relaxations_in_the_small_cell": 243, "r2SCAN_relaxations_in_the_main_cell": 20, "HSE06_relaxations": 15}, "host_crystal": {"lattice": "relaxed in r²SCAN", "primitive_cell_Å": ["5.0785 5.0785 5.0785", "5.0785 -5.0785 -5.0785", "-5.0785 5.0785 -5.0785"], "atoms_Å": ["In 0.0000 0.0000 0.0000", "In 0.0000 5.0785 0.0000", "In 0.0000 0.0000 -5.0785", "In 5.0785 0.0000 0.0000", "In -2.1945 5.0785 -2.5393", "In 7.2731 0.0000 -2.5393", "In 2.1945 0.0000 -2.5393", "In 2.8840 5.0785 -2.5393", "In 2.5393 2.8840 0.0000", "In 2.5393 2.1945 -5.0785", "In 7.6178 2.1945 0.0000", "In -2.5393 2.8840 -5.0785", "In 0.0000 2.5393 -7.2731", "In 5.0785 2.5393 2.1945", "In 5.0785 2.5393 -2.8840", "In 0.0000 2.5393 -2.1945", "O 0.9685 1.4232 -3.7361", "O 4.1100 3.6553 -1.3424", "O -0.9685 3.6553 -3.7361", "O 6.0471 1.4232 -1.3424", "O 0.9685 8.7339 -1.3424", "O 4.1100 -3.6553 -3.7361", "O -0.9685 6.5017 -1.3424", "O 6.0471 -1.4232 -3.7361", "O 1.3424 6.0471 -3.6553", "O 3.7361 -0.9685 -1.4232", "O 1.3424 4.1100 -1.4232", "O 3.7361 0.9685 -3.6553", "O 3.7361 6.0471 3.6553", "O 1.3424 -0.9685 -8.7339", "O 3.7361 4.1100 1.4232", "O 1.3424 0.9685 -6.5017", "O 1.4232 6.4210 0.9685", "O 3.6553 -1.3424 -6.0471", "O 3.6553 6.4210 -0.9685", "O 1.4232 -1.3424 -4.1100", "O 3.6553 3.7361 -4.1100", "O 1.4232 1.3424 -0.9685", "O 1.4232 3.7361 -6.0471", "O 3.6553 1.3424 0.9685"], "static_permittivity_in_r2SCAN_xx_yy_zz": [10.5, 10.5, 10.5], "supercells": {"small": {"atoms": 80, "nearest_image_Å": 10.2}, "main": {"atoms": 160, "nearest_image_Å": 14.4, "matrix": [[-1, 1, 0], [-1, -1, -2], [-1, -2, -1]], "k_point": [-0.02, 0.52, -0.25]}, "large": {"atoms": 320, "nearest_image_Å": 17.6}}}, "notes_on_the_results": {"notes_with_values_in_HSE06_unless_they_name_another_method": ["Ga_In–Si_In(+3) has a state in which atoms of the host have joined or left their sites to take the further holes, which isn't counted. It would lie under the less positive charges for a Fermi level below 0.90 eV.", "In HSE06 the host traps a hole by itself, 0.11 eV from the band's edge, so a further one that a defect holds no more than 0.05 eV deeper isn't counted."]}, "run_times": ["search of many r²SCAN relaxations, four at a time, in the small cell, 8 runs (80 atoms): 819 to 1,620 s each on 16 vCPUs (AMD EPYC, Intel Xeon).", "r²SCAN relaxation, in the main cell, 25 runs: 64 to 385 s each on 8 vCPUs (AMD EPYC).", "HSE06 band edges, in the primitive cell (40 atoms): 15 s on 32 vCPUs (AMD EPYC).", "r²SCAN band edges, in the primitive cell, 2 runs (40 atoms): 7 to 12 s each on 32 vCPUs (AMD EPYC).", "HSE06 relaxation, in the main cell, 16 runs: 6 to 25 s each on one H100.", "r²SCAN relaxation, in the large cell: 54 s on 32 vCPUs (AMD EPYC).", "r²SCAN relaxation, in the large cell, 2 runs: 7 to 11 s each on one H100.", "PBE0 relaxation, in the main cell, 3 runs: 6 to 10 s each on one H100.", "PBE0 band edges, in the primitive cell (40 atoms): 12 s on 32 vCPUs (AMD EPYC)."]}